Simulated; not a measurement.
{"formula": "Sr4Fe4O11", "space_group": "Cmmm", "property": "electric field gradients and quadrupole couplings", "method": {"name": "r²SCAN+U (U = 2.5 eV on Fe)", "program": "dft", "known_error": "In our tests on 74 crystals, none a known magnet or with a U, 83 quadrupole couplings lay typically 10% from the measured ones, but small ones can be far off, and in four salts with nearly degenerate d orbitals Fe's Mössbauer splittings were mostly 1.6 to 3 times too large."}, "notes": ["The gradients are for atoms at rest. Vzz is the tensor's principal value of largest size. A coupling is the size of eQVzz/h, for the isotope's tabulated quadrupole moment Q (Stone, IAEA, INDC(NDS)-0833, 2021). A site's number counts its element's sites in the structure's order.", "The gradients are those of the magnetic state, whose order, uneven filling of the orbitals or slight distortion can give a site a gradient or an asymmetry that the structure's symmetry forbids. Where it makes a site's atoms differ, the largest is given. An NQR line leaves out the hyperfine field of that order, which would split it.", "The remaining notes are on the crystal's structure and ground state.", "In our tests on oxides, the gap in r²SCAN with a U missed measured ones by 0.5 eV on average, and was about as often too wide as too narrow.", "r²SCAN+U can choose the wrong magnetic order, or give one to a crystal that really has none."], "caution": "The crystal's structure or ground state is in some doubt; see the notes after the results.", "values": {"sites": {"Sr1": {"Vzz_1e21_V_per_m2": -5.21, "asymmetry": 0.43, "isotope": "87Sr", "quadrupole_coupling_size_MHz": 38.4, "highest_NQR_line_MHz": 6.3}, "Sr2": {"Vzz_1e21_V_per_m2": -8.16, "asymmetry": 0.27, "isotope": "87Sr", "quadrupole_coupling_size_MHz": 60.2, "highest_NQR_line_MHz": 9.97}, "Sr3": {"Vzz_1e21_V_per_m2": 1.09, "asymmetry": 0.33, "isotope": "87Sr", "quadrupole_coupling_size_MHz": 8.05, "highest_NQR_line_MHz": 1.33}, "Fe1": {"Vzz_1e21_V_per_m2": -7.25, "asymmetry": 0.02}, "Fe2": {"Vzz_1e21_V_per_m2": 2.97, "asymmetry": 0.15}, "O1": {"Vzz_1e21_V_per_m2": 9.48, "asymmetry": 0.03, "Vzz_axis": "along a (towards a neighbouring Fe)", "isotope": "17O", "quadrupole_coupling_size_MHz": 5.87, "highest_NQR_line_MHz": 1.76}, "O2": {"Vzz_1e21_V_per_m2": 5.98, "asymmetry": 0.09, "Vzz_axis": "along a (towards a neighbouring Fe)", "isotope": "17O", "quadrupole_coupling_size_MHz": 3.7, "highest_NQR_line_MHz": 1.11}, "O3": {"Vzz_1e21_V_per_m2": 9.61, "asymmetry": 0.39, "Vzz_axis": "towards a neighbouring Fe", "isotope": "17O", "quadrupole_coupling_size_MHz": 5.95, "highest_NQR_line_MHz": 1.74}}}, "structure": {"cell": {"a": 7.689, "b": 10.996, "c": 5.48}, "sites": [["Sr", "2a", 0, 0, 0], ["Sr", "2b", 0.5, 0, 0], ["Sr", "4j", 0, 0.2589, 0.5], ["Fe", "4e", 0.25, 0.25, 0], ["Fe", "4h", 0.2529, 0, 0.5], ["O", "2c", 0.5, 0, 0.5], ["O", "4i", 0, 0.271, 0], ["O", "16r", 0.2237, 0.1196, 0.2628]], "relaxed_in": "r²SCAN+U (U = 2.5 eV on Fe)", "starting_structure": "a measured one from the Crystallography Open Database"}, "ground_state": {"method": "r²SCAN+U", "program": "dft", "energy_above_hull_meV_per_atom": 0, "magnetic_order": "antiferromagnetic"}, "notes_on_the_results": {"notes": ["By Löwdin's projections, O1's p orbital along the axis of Vzz holds 1.54 electrons, and the two across it 1.75 each on average; O2's p orbital along the axis of Vzz holds 1.62 electrons, and the two across it 1.73 each on average; O3's p orbital along the axis of Vzz holds 1.55 electrons, and the two across it 1.75 each on average. These counts move charge from anions to cations, so they compare only between sites with like neighbours, and to about 0.03 electron. They can explain a change of tens of percent in a gradient, but no smaller one.", "The remaining notes are on the crystal's structure and ground state.", "The electrons with a U may settle in several states, and this is the lowest that a search found in this cell."]}, "run_times": {"this_property": ["r²SCAN+U single point with electric field gradients (38 atoms, 96 k-points, spin-polarised): 79 s on 16 vCPUs (AMD EPYC).", "r²SCAN+U single point (38 atoms, 96 k-points, spin-polarised): 99 s on 16 vCPUs (AMD EPYC).", "Together these used 47 vCPU-minutes."]}}